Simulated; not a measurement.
{"formula": "Ca5Ni", "space_group": "Pnma", "property": "electric field gradients and quadrupole couplings", "method": {"name": "r²SCAN", "program": "our DFT code", "known_error": "In our tests on 74 crystals, 83 quadrupole couplings of various elements lay typically 10% from the measured ones, and within 25% four times in five, though small ones can be far off."}, "notes": ["The gradients are for atoms at rest. Vzz is the tensor's principal value of largest size. A coupling is the size of eQVzz/h, for the isotope's tabulated quadrupole moment Q (Stone, IAEA, INDC(NDS)-0833, 2021). A site's number counts its element's sites in the structure's order.", "The gradient at Ni is less sure than the known error says. In our repeats of gradients over 0.3 × 10²¹ V/m² that passed our other checks, our DFT code's and VASP's sizes differed by over a quarter at 17 of 48 sites of Ni and 12 of 44 of Ir, against 4% of all others."], "caution": "Some of these results are doubtful; see the notes after them.", "structure": {"cell": {"a": 7.551, "b": 16.345, "c": 6.747}, "sites": [["Ca", "4c", 0.0898, 0.25, 0.1604], ["Ca", "8d", 0.0364, 0.6458, 0.3222], ["Ca", "8d", 0.1911, 0.5606, 0.8454], ["Ni", "4c", 0.2593, 0.25, 0.5381]], "relaxed_in": "r²SCAN", "starting_structure": "a calculated one from the Open Quantum Materials Database"}, "values": {"sites": {"Ca1": {"Vzz_1e21_V_per_m2": -2.22, "asymmetry": 0.48, "Vzz_axis": "at 13° to its shortest bond (to Ni)", "isotope": "43Ca", "quadrupole_coupling_size_MHz": 2.19, "highest_NQR_line_MHz": 0.458}, "Ca2": {"Vzz_1e21_V_per_m2": -1.6, "asymmetry": 0.7, "Vzz_axis": "at 41° to its shortest bond (to Ni)", "isotope": "43Ca", "quadrupole_coupling_size_MHz": 1.58, "highest_NQR_line_MHz": 0.321}, "Ca3": {"Vzz_1e21_V_per_m2": -0.81, "asymmetry": 0.5, "Vzz_axis": "towards a neighbouring Ni", "isotope": "43Ca", "quadrupole_coupling_size_MHz": 0.797, "highest_NQR_line_MHz": 0.166}, "Ni": {"Vzz_1e21_V_per_m2": -2.05, "asymmetry": 0.64, "isotope": "61Ni", "quadrupole_coupling_size_MHz": 8.04, "highest_NQR_line_MHz": 4.29}}}, "ground_state": {"method": "r²SCAN", "program": "our DFT code", "energy_above_hull_meV_per_atom": 30, "magnetic_order": "none"}, "notes_on_the_results": {"notes": ["At Ni, a coarser mesh of k-points may change the gradient by up to a quarter, or by 0.04 × 10²¹ V/m² where it is small."]}, "run_times": {"this_property": ["Our DFT code, r²SCAN single point with electric field gradients, 2 runs (24 atoms): 37 s (120 k-points) and 40 s (224 k-points) on 16 vCPUs (AMD EPYC)."]}}